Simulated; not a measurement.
{"formula": "Sc5Sb4Te", "space_group": "Immm", "property": "plasma frequency and Fermi velocity", "method": {"name": "r²SCAN+rVV10", "program": "The DFT code and BoltzTraP2 26.3.1", "known_error": "In our tests on 28 metals, its plasma frequencies missed the measured ones by 13% in the median and were mostly too high, most of all in the magnets Fe and FeSn, at 1.7 and 2.6 times the measured."}, "notes": ["BoltzTraP2 interpolated the bands from 410 irreducible k-points. The sums over the Fermi surface are at 300 K, without spin–orbit coupling. The plasma frequency is Drude's, unscreened. All electrons are taken to have one mean free path λ, which isn't calculated. Correlations that make electrons heavier are left out."], "values": {"plasma_frequency_eV": 3.03, "rms_fermi_velocity_1e5_m_per_s": 5.94, "resistivity_times_mean_free_path_1e-16_ohm_m2": 32.9, "lowest_plasma_frequency_eV": 2.79, "highest_plasma_frequency_eV": 3.27, "resistivity_times_mean_free_path_along_best_axis_1e-16_ohm_m2": 28.7, "resistivity_times_mean_free_path_along_worst_axis_1e-16_ohm_m2": 38.2}, "structure": {"cell": {"a": 4.145, "b": 5.854, "c": 20.718}, "sites": [["Sc", "2a", 0, 0, 0], ["Sc", "4i", 0, 0, 0.1993], ["Sc", "4i", 0, 0, 0.3956], ["Sb", "4j", 0.5, 0, 0.0993], ["Sb", "4j", 0.5, 0, 0.2991], ["Te", "2d", 0.5, 0, 0.5]], "relaxed_in": "r²SCAN+rVV10", "starting_structure": "a calculated one from the Alexandria database"}, "ground_state": {"method": "r²SCAN+rVV10", "program": "dft", "energy_above_hull_meV_per_atom": 5, "magnetic_order": "none"}, "notes_on_the_results": {"notes": ["The plasma frequency is 3.27 eV along b, 3.01 along a and 2.79 along c, with a root mean square of 3.03.", "The resistivity times λ is 28.7 × 10⁻¹⁶ Ω m² along b, 33.3 along a and 38.2 along c, with a harmonic mean of 32.9."]}, "run_times": {"this_property": ["r²SCAN+rVV10 single point with band energies, 5 runs (10 atoms, 240 k-points): from 9 s (bands at 65 k-points) to 21 s (bands at 320 k-points) on 16 vCPUs (AMD EPYC), summing to 79 s.", "BoltzTraP2, band interpolation and Boltzmann transport, 3 runs (10 atoms, 8 bands): from 3 s (65 irreducible k-points) to 4 s (410 irreducible k-points) on 4 vCPUs (AMD EPYC), summing to 11 s.", "Together these used 22 vCPU-minutes."]}}